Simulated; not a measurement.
{"formula": "Cd3Se2S", "space_group": "Cc", "property": "point defect", "of": {"defect": "S on Cd's site", "site": ["Cd", "4a", 0.0154, 0.4163, 0.0131]}, "method": {"name": "r²SCAN+rVV10 supercell at one k-point, searched from several starting structures in PBEsol, corrected for its size, and set against HSE06's band edges", "program": "VASP 6.6.1, with our DFT code for the band edges and the permittivity, and pydefect 0.10.1 for the correction", "known_error": "This sort of defect wasn't checked systematically, but donors' levels deeper than 0.1 eV were 0.4 eV from measured ones on average, and anion vacancies' 0.6 eV; formation energies were 0.5 eV off for Schottky and Frenkel pairs, nearly all in halides, and a like calculation of neutral oxygen vacancies was 0.8 eV off."}, "notes": ["The remaining notes are on the crystal's structure and ground state.", "The gap in r²SCAN+rVV10 is typically 20 to 30% too narrow, by our tests."], "caution": "Some of these results are doubtful; see the notes after them.", "values": {"host_band_gap_eV": 1.69, "stable_charges": [2, 1, 0, -1, -2], "transition_levels": [{"charges": "+2/+1", "above_valence_band_eV": 0.08, "below_conduction_band_eV": 1.61}, {"charges": "+1/0", "above_valence_band_eV": 0.41, "below_conduction_band_eV": 1.28}, {"charges": "0/-1", "above_valence_band_eV": 1.3, "below_conduction_band_eV": 0.39}, {"charges": "-1/-2", "above_valence_band_eV": 1.61, "below_conduction_band_eV": 0.07}], "formation_energy_with_fermi_level_at_valence_band_top_eV": {"+2": 1.72, "+1": 1.8, "0": 2.21, "-1": 3.51, "-2": 5.12}, "formation_energy_with_fermi_level_in_mid_gap_eV": 2.21, "growth_for_these_energies": {"favours_the_defect": "most", "chemical_potentials_from_elements_at_0_K_eV": {"S": -0.12, "Cd": -1.45}, "in_equilibrium_with": ["elemental Se", "solid CdS from the Materials Project"]}, "opposite_growth": {"chemical_potentials_from_elements_at_0_K_eV": {"S": -1.57, "Cd": 0.0}, "in_equilibrium_with": ["elemental Cd", "solid CdSe from the Materials Project"], "adds_to_formation_energy_eV": 2.91}, "unpaired_electrons": {"+2": 0, "+1": 1, "0": 0, "-1": 1, "-2": 0}, "capture_of_a_carrier": {"charge_before": 1, "captures": "electron", "zero_phonon_line_eV": 1.28, "relaxation_energy_eV": 0.51, "mean_phonon_energy_meV": 26, "huang_rhys_factor": 19.3, "classical_barrier_to_nonradiative_capture_eV": 0.29, "emission_peak_if_radiative_eV": 0.77, "emission_width_at_300_K_eV": 0.4}}, "structure": {"cell": {"a": 7.366, "b": 12.766, "c": 7.362, "beta": 109.42}, "sites": [["Cd", "4a", 0, 0.0779, 0], ["Cd", "4a", 0.0025, 0.2439, 0.5121], ["Cd", "4a", 0.0154, 0.4163, 0.0131], ["Se", "4a", 0.3802, 0.084, 0.1332], ["Se", "4a", 0.3814, 0.2524, 0.6327], ["S", "4a", 0.3809, 0.4185, 0.1338]], "relaxed_in": "r²SCAN+rVV10", "starting_structure": "a calculated one from the Alexandria database"}, "ground_state": {"method": "r²SCAN+rVV10", "program": "our DFT code", "energy_above_hull_meV_per_atom": 3, "magnetic_order": "none"}, "notes_on_the_results": {"notes": ["Charges from +4 to −2 were calculated, in a supercell of 48 atoms whose images lie 11.2 Å apart. There, at one mean-value k-point, away from Γ, VASP relaxed 24 defect structures with PBEsol, and then, with r²SCAN+rVV10, the best at each charge that the defect held. A relaxation stops, often at its first step in the second functional, once it is predicted to gain under 4 meV more in the first or 8 meV in the second, and that gain is counted. One that runs out of steps may have up to 50 meV left. The size correction (after Kumagai and Oba) uses a static permittivity of 9.6. Of three sites it is on the one that is lowest at a charge of +4, by 0.05 and 0.09 eV in PBEsol. Its other charges were started only there, and on another site its levels may differ.", "Aligned by the mean electrostatic potential, HSE06's valence-band top lies 0.29 eV below r²SCAN+rVV10's, and its conduction-band bottom 0.25 eV above r²SCAN+rVV10's, whose gap is 1.14 eV with the supercell's settings. Unless it is said below, a deep level stays put while those edges move, so its depth changes by that edge's shift.", "At a charge of +2, it has 3 Se at 2.32 to 2.43 Å and 1 S at 2.77 Å, where Cd had 1 S at 2.54 Å and 3 Se at 2.64 Å. At a charge of +1, with one unpaired electron and 74% of the atoms' spin on one S and one Se, it has 1 S at 2.36 Å and 2 Se at 2.43 to 2.49 Å, where Cd had 1 S at 2.54 Å and 3 Se at 2.64 Å (of which 1 Se is now 3.06 Å away), and lies 0.5 Å off the site. At a charge of 0, it has 1 S at 2.35 Å and 2 Se at 2.45 to 2.50 Å, where Cd had 1 S at 2.54 Å and 3 Se at 2.64 Å (of which 1 Se is now 3.34 Å away), and lies 0.9 Å off the site. At a charge of −1, with one unpaired electron and 52% of the atoms' spin on one S, it has 1 S at 2.11 Å, where Cd had 1 S at 2.54 Å and 3 Se at 2.64 Å (of which 3 Se are now 2.95 to 3.54 Å away), and lies 1.4 Å off the site, and one S atom has moved 0.8 Å away from the defect's site. At a charge of −2, it has 1 S at 2.11 Å and 1 Cd at 2.50 Å, where Cd had 1 S at 2.54 Å and 3 Se at 2.64 Å (of which 3 Se are now 3.13 to 3.71 Å away), and lies 1.8 Å off the site, and one S atom has moved 1.1 Å away from the defect's site.", "These energies put the crystal 3 meV per atom above its competing phases of other formulas, which is within the functional's error, so it is taken as level with them, which narrows the chemical potentials' range or fixes them.", "At a charge of +1 the defect can capture an electron from the conduction-band bottom, which frees 1.28 eV. The atoms then move, by 3.6 amu^½ Å in mass-weighted distance, and give 0.51 eV to phonons, so the emission peaks at 0.77 eV. Of that relaxation, 0.10 eV is the correction for the cell's size, mostly for the ions' polarisation beyond it. The motion and its forces are only those within the cell. By the forces that set off that motion, the phonons' mean energy is 26 meV, and so the Huang–Rhys factor is 19. That makes the band 0.27 eV wide at half its height in the cold, and 0.40 eV at 300 K. The two states' parabolas cross 0.29 eV up, which is the classical barrier to capture without light. Any error in HSE06's gap passes into these energies. Stiff modes rule the phonons' mean energy, so the Huang–Rhys factor is a lower bound. In our tests in GaN, this method's emission peaks were 0.15 to 0.9 eV too low.", "That near the valence-band top, and at so high a charge, (+2/+1) may not lie in the gap at all, given the error of the correction for the cell's size. That near the conduction-band bottom, and at so high a charge, (−1/−2) may not lie in the gap at all, given the error of the correction for the cell's size.", "The level (+2/+1) lies inside r²SCAN's own valence band, and would leave the gap if it moved with that edge to HSE06's. The level (−1/−2) lies inside r²SCAN's own conduction band, and would leave the gap if it moved with that edge to HSE06's. Places off the site weren't searched at a charge of +4, and so small an ion may lie lower at one. Only the nearest neighbours are listed, so longer bonds may be left out."]}, "run_times": {"this_property": ["Our DFT code, r²SCAN single point, 2 runs (12 atoms): 14 s (3×3×3 k-mesh) and 37 s (5×5×5 k-mesh) on 4 vCPUs (AMD EPYC).", "Our DFT code, r²SCAN single point with band energies (12 atoms, 3×3×3 k-mesh, bands at 78 k-points): 16 s on 16 vCPUs (AMD EPYC).", "Our DFT code, r²SCAN single point with band energies, 2 runs (12 atoms): 17 s (4×4×4 k-mesh, bands at 4 k-points) and 18 s (3×3×3 k-mesh, bands at 11 k-points) on 4 vCPUs (AMD EPYC).", "Our DFT code, HSE06 single point with band energies (12 atoms, 60 k-points, bands at 1 k-point): 3.4 min on 16 vCPUs (AMD EPYC).", "Our DFT code, r²SCAN DFPT Γ-point phonons, permittivity and Born charges with their ground state (12 atoms, 80 k-points, 6×6×6 k-mesh for the density and further k-points of its own for the field's response): 5.8 min on 16 vCPUs (AMD EPYC).", "pydefect, finite-size charge corrections, 24 runs: 2 to 3 s each on 4 vCPUs, summing to 61 s.", "Its runs, timed or not, include those on the perfect crystal, and any on an element, but not those behind its hull of competing phases."]}}